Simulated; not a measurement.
{"formula": "C14H20Br3IN2", "space_group": "C2/c", "property": "pair of antisites", "of": {"defect": "Br and N on each other's sites", "charge": 0}, "method": {"name": "r²SCAN+rVV10 supercell, relaxed in a fixed cell", "program": "dft", "known_error": "It wasn't checked against measurement; in our tests larger cells changed it by up to 0.52 eV, and may change it by more where the two atoms aren't neighbours or leave their sites."}, "notes": ["Only the neutral defect was calculated, though in a crystal with a gap a charged one may cost less.", "An element's sites are numbered in the order in which the structure lists them.", "The values leave out spin–orbit coupling.", "The remaining notes are on the crystal's structure and ground state.", "In a crystal of molecules, the gap in r²SCAN+rVV10 was typically 35 to 45% narrower than by G₀W₀ in our tests.", "With spin–orbit coupling a gap in r²SCAN+rVV10 is usually too narrow, so it needn't be nearer the real one than the gap without."], "caution": "The crystal's structure or ground state is in some doubt; see the notes after the results.", "values": {"energy_to_exchange_two_nearby_atoms_eV": null}, "structure": {"cell": {"a": 13.876, "b": 10.853, "c": 13.398, "beta": 107.89}, "sites": [["C", "8f", 0.0579, 0.1435, 0.4844], ["C", "8f", 0.0482, 0.1854, 0.0633], ["C", "8f", 0.0947, 0.2741, 0.02], ["C", "8f", 0.1927, 0.311, 0.0744], ["C", "8f", 0.1967, 0.1693, 0.2122], ["C", "8f", 0.2563, 0.2406, 0.8293], ["C", "8f", 0.2556, 0.3918, 0.6854], ["H", "8f", 0.077, 0.1419, 0.5697], ["H", "8f", 0.0706, 0.0526, 0.4559], ["H", "8f", 0.0542, 0.3137, 0.9445], ["H", "8f", 0.0675, 0.0672, 0.1874], ["H", "8f", 0.1093, 0.2085, 0.4638], ["H", "8f", 0.1797, 0.2127, 0.7867], ["H", "8f", 0.1825, 0.4308, 0.6833], ["H", "8f", 0.1964, 0.0352, 0.3289], ["H", "8f", 0.2424, 0.3238, 0.6225], ["H", "8f", 0.2287, 0.3809, 0.0404], ["N", "8f", 0.1016, 0.1365, 0.1567], ["I", "4e", 0, 0.4366, 0.25], ["Br", "4e", 0, 0.9067, 0.25], ["Br", "8f", 0.187, 0.4318, 0.3945]], "relaxed_in": "r²SCAN+rVV10", "starting_structure": "a measured one from the Crystallography Open Database"}, "ground_state": {"method": "r²SCAN+rVV10", "program": "dft", "energy_above_hull_meV_per_atom": 111, "magnetic_order": "none"}, "notes_on_the_results": {"notes": ["Its energy isn't settled. Of the 25 atoms over 5.0 Å away, it moves 8 by more than the 0.5 Å that is allowed. The largest such move is Br's 0.86 Å, so the supercell may be too small for it, or the crystal unstable. In a supercell of 80 atoms that repeats every 8.8 Å, the calculation gave 5.70 eV for the exchange of Br1–N (3.29 Å). A lone swap's energy in this crystal may be very different, so nothing here counts as a value. A learned potential (PET-OMat) gave DFT its first guess.", "The remaining notes are on the crystal's structure and ground state.", "The crystal's relaxation moved far from the starting structure.", "Its volume ends 7% smaller than in the measured structure from which it began. The calculation leaves out thermal and zero-point expansion."]}, "run_times": {"this_property": ["The learned potential PET-OMat, relaxations of a supercell with an antisite pair (80 atoms, 3 defect positions): 3.8 min on 16 vCPUs (Intel Xeon).", "r²SCAN+rVV10 relaxation in a fixed cell, 2 runs (80 atoms, 9 k-points): 60 s (22 steps) and 68 s (24 steps) on 16 vCPUs (AMD EPYC).", "r²SCAN+rVV10 single point, 5 runs (80 atoms): from 9 s (18 k-points) to 24 s (9 k-points, spin-polarised) on 16 vCPUs (AMD EPYC), summing to 92 s.", "Together these used 2.0 vCPU-hours.", "Its runs, timed or not, include those on the perfect crystal."]}}